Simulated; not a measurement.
{"formula": "CsNaFeO3", "space_group": "Cmcm", "property": "refractive index and optical absorption", "method": {"name": "r²SCAN+U by independent particles, moved to HSE06's gap, without excitons, local fields, phonons or spin–orbit coupling", "program": "dft", "known_error": "We have no test on magnets, and in our tests on 54 other crystals with direct gaps over 1.2 eV, it missed the refractive index measured below the gap by 3% on average."}, "notes": ["HSE06 can hold up moments and open a false gap in a compound that is really a metal, as many with one d electron or a mixed valence are.", "The onsets share the error of HSE06's gap. In our tests on 44 magnetic insulators of 3d metals, HSE06 missed the measured gap, mostly an edge of absorption, by 0.7 eV on average, and was usually too wide.", "The remaining notes are on the crystal's structure and ground state.", "In our tests on oxides, the gap in r²SCAN with a U missed measured ones by 0.5 eV on average, and was about as often too wide as too narrow.", "r²SCAN+U can choose the wrong magnetic order, or give one to a crystal that really has none."], "caution": "Some of these results are doubtful; see the notes after them.", "values": {"refractive_index_at_long_wavelengths": 2.13, "electronic_permittivity": 4.58, "refractive_index_at_589_nm": 2.44, "refractive_index_at_589_nm_by_polarisation": {"along a": 2.14, "along b": 2.07, "along c": 3.1}, "birefringence_at_long_wavelengths": 0.441, "birefringence_at_589_nm": 1.03, "abbe_number": null, "onset_of_direct_absorption_at_1_per_μm_eV": 1.58, "onset_above_band_gap_eV": 0.0, "onset_of_direct_absorption_at_10_per_μm_eV": 2.21, "direct_absorption_at_589_nm_per_μm": 8.1, "efficiency_of_an_ideal_solar_cell_0.5_μm_thick_by_direct_absorption_percent": 27.3}, "structure": {"cell": {"a": 5.913, "b": 11.185, "c": 5.54}, "sites": [["Cs", "4c", 0, 0.2339, 0.25], ["Na", "4c", 0, 0.9167, 0.25], ["Fe", "4c", 0, 0.542, 0.25], ["O", "4c", 0, 0.7042, 0.25], ["O", "8e", 0.2919, 0, 0]], "relaxed_in": "r²SCAN+U (U = 2.5 eV on Fe)", "starting_structure": "a calculated one from the Alexandria database"}, "ground_state": {"method": "r²SCAN+U", "program": "dft", "energy_above_hull_meV_per_atom": 59, "magnetic_order": "antiferromagnetic"}, "notes_on_the_results": {"notes": ["Every transition is moved up by 1.21 eV, which makes the least direct gap 1.58 eV, as in HSE06. That is also its band gap.", "The transition across r²SCAN+U's least direct gap is forbidden or nearly so: its Kane energy 2|p|²/m is under 0.01 eV. The first transition at that point whose mean Kane energy is 1 eV or more lies 1.93 eV higher.", "Some polarisation reaches 1 per μm at 1.58 eV, and at 2.20 eV all of them do, a spread of 0.62 eV. By axis, it is first reached at 1.60 eV along a, 1.58 eV along b and 1.61 eV along c. In between, the strongest absorption falls back to 1.4 per μm, at 1.94 eV.", "Up to 9 eV, the mean ε₂, smoothed by 0.1 eV, has 6 peaks, of which the lowest in energy and the most prominent are 3.1 at 2.5 eV, 3.8 at 4.6 eV, 3.0 at 5.4 eV and 4.7 at 6.9 eV.", "Light of 589 nm lies above the direct gap, so the index there is the real part of a complex one, which we haven't tested and which can change fast with the wavelength. The mean index doesn't rise from 656 nm to 486, where it is 2.38 and 2.00, so it has no Abbe number.", "The mean indices, the absorption, its onsets and the efficiency are from n and k averaged over the three principal polarisations, whose permittivities are the eigenvalues of the complex tensor. The electronic permittivity is the mean of those eigenvalues in the static limit, and so needn't be the mean index squared. At 589 nm the three polarisations have indices of 2.07, 2.14 and 3.10, and coefficients 4πk/λ of 4.1, 0.47 and 20 per μm. Where the polarisations differ much, a real film or powder can be far from their mean, depending on its grains' size and orientation.", "Sunlight (AM1.5G) offers 26.3 mA/cm² above the band gap of 1.58 eV, of which a film 500 nm thick on a mirror, with no reflection at its front, absorbs 23.3. With only the radiative loss of a perfect absorber with that gap, a film's efficiency would be 27.3%. That is as uncertain as the absorption near the edge.", "The shift exceeds the gap that it corrects, so the strength of the absorption near the edge is uncertain. Where that absorption is strong, the index is uncertain too, even at long wavelengths. In a magnet one shift for all transitions is crude, and those within an ion's own shell, which colour many such crystals, are missing. Its magnetic order, with its orbitals, has less symmetry than the given structure, and so adds to any difference between polarisations. Domains, or warmth, would average that part out.", "The order of its spins splits polarisations that the given structure makes alike, so the spread of the onsets is unsure, and the birefringence may owe something to that order.", "The remaining notes are on the crystal's structure and ground state.", "Against the structure on which the magnetic orders were first compared, the lowest one's relaxation strains the crystal by up to 1.1% and shifts atoms by up to 0.05 Å."]}, "run_times": {"this_property": ["HSE06 single point with band energies (24 atoms, 24 k-points, bands at 9 k-points, spin-polarised): 2.1 min on 16 vCPUs (Intel Xeon).", "r²SCAN+U single point with independent-particle optics (24 atoms, 128 k-points, 64-point k-mesh for the optics, 201 bands, k·p interpolation between the k-points, spin-polarised): 1.9 min on 16 vCPUs (Intel Xeon).", "r²SCAN+U single point with independent-particle optics (24 atoms, 128 k-points, 1 k-point for the optics, 49 empty bands, spin-polarised): 99 s on 16 vCPUs (Intel Xeon).", "Together these used 90 vCPU-minutes."]}}